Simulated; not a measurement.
{"series": "The residual resistivity of TiSi2 (C54) with C between the sites", "what_changes": "their number", "about": "These values are gathered from the members' own records, and the series may have further members that aren't given here. A pair of members is compared in the methods that have both. The methods disagree on it if two put it in opposite orders, each by more than any stated margin, and it's otherwise too close to tell if one is within that margin. Signs are counted likewise. A percentage is null where the mean size is within the margin. Agreement between methods doesn't show that they're right.", "quantities": [{"quantity": "the residual resistivity, in µΩ·cm", "methods_and_checks": ["The Kubo–Greenwood formula on plane-wave DFT in VASP, with our own extrapolation from an added scattering rate η to none, in three random supercells of about 200 sites, with their atoms at rest after relaxations by a learned potential and then PBEsol. That potential alone chose the place between the sites. The cells' scatter leaves a value unsure by several per cent or more, in all the methods alike, so close members' order is unsure. We didn't calculate whether a crystal would hold so much disorder. We compared about 680 of our results with about 3 defects for each 100 sites, in PBEsol, with the dilute limit by another method and program, which they needn't match exactly. In hosts with ample carriers, about 530 defects with no spin gave a median of 0.99 times that limit, with four fifths between 0.78 and 1.22 times, and all between 0.3 and 2.5. Another 70 weak scatterers, whose limit is under 5 µΩ·cm, gave 0.8 to 2.3 times, and 34 that were run with spin 0.2 to 1.9. In semimetals and other hosts with few carriers, 46 gave 0.1 to 3.3 times. That leaves out the cases that we call unresolved and ten whose guests lay in another place, and no larger amount was compared. The functionals share these errors, so their spread is no bound on them. This method narrowly passed its lab check on crystals. r²SCAN (or PBEsol, for three with moments) was off by a factor of 1.32 on average, where our limit for passing is 1.35, against the measured residual resistivities of 21 crystals with 2 to 26% of vacancies or solutes. It gave 0.6 to 1.3 times the measured value, but 3.5 times for one nitride whose perfect crystal is unstable. It put in the right order all ten pairs that differ only in amount, and whose measured values differ by over 20%. None had interstitials or exchanged atoms, and none was of NiAl, TiN, Ru, Mo, Rh or Ir."], "members": [{"member": "2.9 for each 100 of all its sites", "r²SCAN": 52.1, "PBEsol": 54.2, "LDA": 55.1}, {"member": "6.2 for each 100 of all its sites", "note": "A cell changed its shape by 3%, which a film's surroundings might not allow.", "r²SCAN": 128.0, "PBEsol": 128.0, "LDA": 130.0}, {"member": "11.9 for each 100 of all its sites", "note": "A cell changed its shape by 6%, which a film's surroundings might not allow.", "r²SCAN": 211.0, "PBEsol": 206.0, "LDA": 207.0}], "agreement": {"margin": 2.0, "all methods": {"on_each_member's_sign": {"agree": 3, "disagree": 0}, "on_each_pair's_order": {"agree": 3, "disagree": 0}}, "PBEsol against r²SCAN": {"on_each_member's_sign": {"agree": 3, "disagree": 0}, "on_each_pair's_order": {"agree": 3, "disagree": 0}, "mean_difference": -0.967, "mean_absolute_difference_as_percent_of_the_mean_size": 1.8, "mean_absolute_difference_in_changes_between_members_as_percent_of_their_mean_size": 4.5}, "LDA against r²SCAN": {"on_each_member's_sign": {"agree": 3, "disagree": 0}, "on_each_pair's_order": {"agree": 3, "disagree": 0}, "mean_difference": 0.333, "mean_absolute_difference_as_percent_of_the_mean_size": 2.3, "mean_absolute_difference_in_changes_between_members_as_percent_of_their_mean_size": 4.4}}}]}